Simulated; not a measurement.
{"formula": "Ag2HfS3", "space_group": "Cmce", "property": "elastic stiffness", "method": {"name": "r²SCAN, from the stresses under strains of about 1% with the atoms relaxed, at 0 K", "program": "dft", "known_error": "In our tests of r²SCAN on semiconductors and insulators without moments, the bulk modulus was typically 6% from the measured one (167 crystals), and the shear modulus 4%, mostly too high (57)."}, "notes": ["The constants are the independent ones, in Voigt's notation, with x along a and y in the plane of a and b.", "The first three moduli are a polycrystal's, as Hill's means of Reuss's and Voigt's bounds, and they give the sound speeds and the Debye temperature. The hydrostatic bulk modulus is a single crystal's, in the limit of zero pressure. The minimum conductivity is Cahill's estimate of what vibrations alone would carry in the same solid fully disordered, at high temperature, and isn't the crystal's.", "An elastically stable crystal can still have unstable vibrations.", "The values leave out spin–orbit coupling.", "The remaining notes are on the crystal's structure and ground state.", "r²SCAN puts Cu's and Ag's filled d levels too high, so such a compound's gap is typically 0.6 to 1.1 eV too narrow, and can close."], "structure": {"cell": {"a": 11.469, "b": 6.66, "c": 12.773}, "sites": [["Ag", "8e", 0.25, 0.1003, 0.25], ["Ag", "8f", 0, 0.0245, 0.1842], ["Hf", "8d", 0.337, 0, 0], ["S", "8f", 0, 0.1137, 0.623], ["S", "16g", 0.174, 0.1727, 0.8962]], "relaxed_in": "r²SCAN", "starting_structure": "a measured one from the Crystallography Open Database"}, "values": {"bulk_modulus_GPa": 77.2, "shear_modulus_GPa": 22.4, "young_modulus_GPa": 61.3, "poisson_ratio": 0.37, "elastically_stable": true, "elastic_constants_GPa": {"C11": 117, "C12": 61.6, "C13": 46.0, "C22": 134, "C23": 65.2, "C33": 107, "C44": 11.6, "C55": 17.4, "C66": 30.3}, "density_g_per_cm3": 6.68, "hydrostatic_bulk_modulus_GPa": 76.2, "bulk_modulus_bounds_GPa": [76.2, 78.2], "shear_modulus_bounds_GPa": [20.5, 24.2], "universal_anisotropy_index": 0.93, "bulk_over_shear_modulus": 3.45, "young_moduli_along_x_y_z_GPa": [85.7, 82.6, 72.7], "linear_compressibilities_along_x_y_z_per_TPa": [5.03, 2.37, 5.72], "longitudinal_sound_speed_km_per_s": 4.0, "transverse_sound_speed_km_per_s": 1.83, "mean_sound_speed_km_per_s": 2.06, "debye_temperature_K": 225, "minimum_lattice_thermal_conductivity_W_per_m_K": 0.57}, "ground_state": {"method": "r²SCAN", "program": "dft", "energy_above_hull_meV_per_atom": 7, "magnetic_order": "none"}, "run_times": {"this_property": ["r²SCAN relaxation in a fixed cell for the elastic constants, 7 runs (24 atoms, 48 k-points): from 14 s (2 steps) to 42 s (7 steps) on 16 vCPUs (AMD EPYC), summing to 3.4 min."]}}